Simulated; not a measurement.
{"formula": "Cu2MoTe4", "space_group": "I-42m", "property": "piezoelectric response", "method": {"name": "r²SCAN+rVV10, from the Berry phases and stresses of strained cells, the Born charges and the vibrations at Γ, at 0 K, with the response to a field in r²SCAN", "program": "dft", "known_error": "In our tests of r²SCAN on three crystals like wurtzite, d₃₃ was 2 to 20% from the measured one, and a soft crystal's coefficients, or those whose electrons' and atoms' parts largely cancel, can be much further off."}, "notes": ["The coefficients are the independent ones of one domain, in Voigt's notation, with x along a and y in the plane of a and b. e is for a held strain, and d for a free crystal. Both change sign in the inverted crystal.", "The values leave out spin–orbit coupling.", "The remaining notes are on the crystal's structure and ground state.", "r²SCAN+rVV10 puts Cu's and Ag's filled d levels too high, so such a compound's gap is typically 0.6 to 1.1 eV too narrow, and can close."], "caution": "Some of these results are doubtful; see the notes after them.", "values": {"largest_longitudinal_e_C_per_m2": 0.05, "largest_longitudinal_d_pC_per_N": 2.4, "largest_shear_d_pC_per_N": 7.0, "size_of_hydrostatic_d_pC_per_N": 0.0, "largest_longitudinal_g_mV_m_per_N": 21.4, "largest_thickness_coupling_k2_percent": 0.0, "largest_shear_thickness_coupling_k2_percent": 0.5, "largest_clamped_film_e31f_C_per_m2": 0.09, "largest_harvesting_figure_GPa": 0.08, "e_C_per_m2": {"e14": -0.09, "e36": 0.04}, "d_pC_per_N": {"d14": -7.0, "d36": 1.4}, "elastic_constants_GPa": {"C11": 71.7, "C12": 15.2, "C13": 12.4, "C33": 33.8, "C44": 12.5, "C66": 24.8}}, "structure": {"cell": {"a": 5.726, "c": 11.769}, "sites": [["Cu", "4c", 0, 0.5, 0], ["Mo", "2a", 0, 0, 0], ["Te", "8i", 0.2514, 0.2514, 0.1331]], "relaxed_in": "r²SCAN+rVV10", "starting_structure": "a guess, made by putting other elements into a structure that a learned potential had relaxed, and scaling its cell"}, "ground_state": {"method": "r²SCAN+rVV10", "program": "dft", "energy_above_hull_meV_per_atom": 53, "magnetic_order": "none"}, "notes_on_the_results": {"notes": ["The longitudinal e is largest in size along (x, y, z) = (0.58, 0.58, 0.58), at −0.05 C/m². Of that, −0.40 comes from the electrons with the atoms held, and +0.35 from the atoms' shifts, to which the vibration at 110 cm⁻¹ (79% Te, 11% Mo and 10% Cu, by kinetic energy) gives +0.18.", "A plate's most nearly longitudinal thickness vibration has a coupling k² of under 0.1%, however the plate is cut. A shear thickness vibration's k² is up to 0.5%, with the normal along the lattice's [110]. Its motion is along (x, y, z) = (0.00, 0.00, 1.00), with an e of 0.09 C/m² in size and a stiffness at zero field of 12.5 GPa. The static permittivity along that normal is 13.5.", "In a film that its substrate holds in the plane, the transverse coefficient e₃₁,f, which is the charge on its faces for a stretch in the plane, is up to 0.09 C/m² in size, with the film's normal along (x, y, z) = (0.28, 0.81, 0.51). With that normal, e₃₁,f is +0.09 C/m² for a stretch along (x, y, z) = (−0.67, −0.22, 0.71), against −0.04 for one across that. Of the +0.09, +0.48 comes from the electrons with the atoms held, and −0.39 from the atoms' shifts, to which the vibration at 110 cm⁻¹ (79% Te, 11% Mo and 10% Cu, by kinetic energy) gives −0.25. The harvesting figure e₃₁,f²/ε is up to 0.08 GPa, with the normal along (x, y, z) = (0.29, 0.77, 0.56), where the film's relative permittivity is 12.9.", "In size, the largest longitudinal d is 2.4 pC/N, along (x, y, z) = (0.58, 0.58, 0.58). The largest voltage coefficient g of a plate with electrodes on its faces, which is d over the free crystal's permittivity, both along its normal, is 21.4 mV m/N, along (x, y, z) = (0.57, 0.57, 0.60). The largest shear coefficient of any cut is 7.0 pC/N in size, with the field along a, and the shear in the plane normal to the field. The crystal isn't polar, so an equal pressure on all sides gives no polarisation.", "No total e here reaches 0.1 C/m², and two programs' values can differ by 0.02 C/m², so e and the figures that follow from it are rough."]}, "run_times": {"this_property": ["r²SCAN+rVV10 finite-difference Γ-point phonons with their ground state (7 atoms, 200 k-points): 50 s on 16 vCPUs (AMD EPYC).", "r²SCAN DFPT permittivity and Born charges with their ground state (7 atoms, 200 k-points, further k-points of its own for the field's response): 16 s on 16 vCPUs (AMD EPYC).", "r²SCAN+rVV10 single point with Berry-phase polarisation, 3 runs (7 atoms, 8×8×8 k-mesh): 56 to 81 s each on 4 vCPUs (Intel Xeon), summing to 3.6 min.", "r²SCAN+rVV10 single point with Berry-phase polarisation, 2 runs (7 atoms, 8×8×8 k-mesh): 13 to 16 s each on 16 vCPUs (AMD EPYC).", "Together these used 40 vCPU-minutes."]}}